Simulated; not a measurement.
{"formula": "ZnZrN2", "space_group": "P3m1", "property": "surface energy and band edges", "of": {"face": "(1 1 -2 0)", "termination": "ZnZrN2, with ZnZrN2 at 1.64 Å beneath it as cut"}, "method": {"name": "r²SCAN on a slab, with HSE06 for the band edges that are marked so", "program": "dft", "known_error": "In our tests on ten faces, ionisation energies were on average 0.4 eV off in HSE06 and 0.8 in r²SCAN, and up to 1.1 and 1.7 too low (MgO), and seven faces' affinities 0.3 and 0.4 eV off on average, and up to 0.9 and 1.2; the surface energy is untested."}, "notes": ["The band edges are the crystal's own, and leave out the face's states in the gap.", "The cut breaks 13.4 Zr–N (2.13 to 2.33 Å) and 6.7 Zn–N (2.14 Å) bonds per nm², for the two new faces together.", "The slab is bare and stoichiometric. A learned potential (PET-OMat) chose its cut and starting positions, from which r²SCAN relaxed it, with its middle held. A reconstruction may have been missed.", "The remaining notes are on the crystal's structure and ground state.", "The gap in r²SCAN is typically 20 to 30% too narrow, by our tests."], "structure": {"cell": {"a": 3.279, "c": 5.274}, "sites": [["Zn", "1a", 0, 0, 0], ["Zr", "1b", "1/3", "2/3", 0.4479], ["N", "1a", 0, 0, 0.6332], ["N", "1c", "2/3", "1/3", 0.1898]], "relaxed_in": "r²SCAN", "starting_structure": "a calculated one from the Materials Project", "slab": {"atoms": 44, "thickness_A": 18.0, "surface_cell": {"a": 5.27, "b": 5.68, "gamma": 90.0}}}, "values": {"surface_energy_J_per_m2": 1.59, "ionisation_energy_eV": 4.27, "electron_affinity_eV": 1.78, "ionisation_energy_hse06_eV": 4.61, "electron_affinity_hse06_eV": 1.4, "gap_at_face_eV": 2.35, "empty_surface_states_below_conduction_bottom_eV": 0.13, "tensile_surface_stress_averaged_over_directions_N_per_m": 0.3, "outer_atoms_move_out_from_slab_middle_A": {"N": {"least": -0.13, "greatest": 0.07}, "Zn": 0.14, "Zr": -0.18}}, "ground_state": {"method": "r²SCAN", "program": "dft", "energy_above_hull_meV_per_atom": 0, "magnetic_order": "none"}, "run_times": {"this_property": ["The learned potential PET-OMat, first guess at the structure, which DFT may not use (4 atoms): 9 s on 4 vCPUs (AMD EPYC).", "The learned potential PET-OMat, screening and relaxations of candidate slabs, 5 runs (at most 128 atoms): from 33 s (1 face) to 4.7 min (12 faces) on 16 vCPUs, summing to 8.5 min.", "r²SCAN single point, 9 runs: from 15 s (40 atoms, 21 k-points, cell with vacuum) to 2.1 min (32 atoms, 153 k-points, cell with vacuum) on 16 vCPUs (AMD EPYC), summing to 8.4 min.", "r²SCAN single point, 9 runs: from 5 s (4 atoms, 240 k-points) to 63 s (4 atoms, 4,080 k-points) on 4 vCPUs, summing to 3.6 min.", "r²SCAN relaxation in a fixed cell, 2 runs (12 k-points, cell with vacuum): 14 s (28 atoms, 5 steps) and 22 s (44 atoms, 6 steps) on 16 vCPUs (AMD EPYC).", "r²SCAN single point with band energies (44 atoms, 16 k-points, bands at 38 k-points, cell with vacuum): 57 s on 16 vCPUs (AMD EPYC).", "r²SCAN single point with band energies, 2 runs (4 atoms, bands at 1 k-point): 5 s (240 k-points) and 5 s (196 k-points) on 4 vCPUs (AMD EPYC).", "HSE06 single point with band energies, 2 runs (4 atoms, 240 k-points): 7 s (bands at 1 k-point) and 10 s (bands at 2 k-points) on 16 vCPUs (AMD EPYC).", "HSE06 single point (28 atoms, 9 k-points, cell with vacuum): 3.5 min on 16 vCPUs (AMD EPYC).", "Together these used 6.2 vCPU-hours.", "These runs were for 5 cuts of its faces together."]}}